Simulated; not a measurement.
{"formula": "YbPO4", "space_group": "I4_1/amd", "property": "relaxed structure and ground state", "method": {"name": "optB86b-vdW", "program": "VASP 6.6.1", "in_general": "The crystal is relaxed with density functional theory in VASP, a plane-wave PAW code, using optB86b-vdW, a nonlocal van der Waals functional, with spin. DFT starts from a learned potential's guess (PET-MAD or PET-OMat) where that lies near the starting structure, and from the starting structure too where the guess goes far. A few collinear magnetic orders are tried wherever a moment survives, and the relaxation keeps the starting symmetry unless such an order lowers it. All this is at 0 K, for perfectly ordered crystals, without zero-point energy, spin–orbit coupling or a Hubbard U. VASP gives the energies, forces and stresses, and our own optimiser moves the atoms and the cell, with the stress corrected for the finite cutoff.", "caveats": ["The ground state's runs didn't search the filling of the open d or f shell, so a state of lower energy, perhaps with a gap, may have been missed."]}, "notes": ["Yb's 4f electrons are in the valence. Functionals often place such levels poorly, and we haven't tested optB86b-vdW on them."], "structure": {"origin_choice": 2, "cell": {"a": 6.858, "c": 6.028}, "sites": [["Yb", "4a", 0, 0.75, 0.125], ["P", "4b", 0, 0.25, 0.375], ["O", "16h", 0, 0.0735, 0.2142]], "relaxed_in": "optB86b-vdW", "starting_structure": "a measured one from the Crystallography Open Database", "before_relaxation": {"space_group": "I4_1/amd", "origin_choice": 2, "cell": {"a": 6.809, "c": 5.964}, "sites": [["Yb", "4a", 0, 0.75, 0.125], ["P", "4b", 0, 0.25, 0.375], ["O", "16h", 0, 0.074, 0.215]]}}, "values": {"volume_Å3_per_atom": 11.81, "density_g_per_cm3": 6.28, "formation_energy_eV_per_atom": -2.875, "band_gap_eV": 0.0, "magnetic_order": "ferromagnetic", "net_spin_moment_μB_per_formula_unit": 1.0, "largest_atomic_spin_moment_μB": 0.81}, "measured": ["Measured at an unlisted temperature: a = 6.809 Å and c = 5.964 Å (Ni et al., American Mineralogist 80, 21, 1995; COD 9001660). The relaxed volume is 2.5% larger. In the measured cell, the relaxed fractional coordinates put every atom within 0.01 Å of its measured place."], "notes_on_the_results": {"notes": ["Relaxed YbPO₄: space group I4_1/amd, 12 atoms in the primitive cell, 11.81 Å³ per atom, 6.28 g/cm³", "Neighbours: Yb has 8 O (4 at 2.28 and 4 at 2.38 Å) [distorted YbO₈ triangular dodecahedron]. P has 4 O at 1.55 Å. O has 1 P at 1.55 Å and 2 Yb at 2.28 and 2.38 Å. The shortest Yb–Yb distance is 3.75 Å.", "Formation energy: −2.875 eV per atom, from fcc Yb (space group Fm-3m), black P (space group Cmce; measured enthalpies usually start from red P or else from white P, which lies higher) and O₂ molecules.", "Magnetism: ferromagnetic, with a net moment of 1.00 μB per formula unit (μ₀M = 0.164 T). The moments within atomic spheres, whose radii are about 0.4 of each atom's shortest bond and so grow with it, are Yb 0.81, O 0.04 μB.", "This is the lowest state found from 12 collinear starts. On the structure relaxed from parallel spins, rougher runs with fewer k-points give the states these energies in meV per Yb, by the share of Yb–Yb pairs that are opposed: parallel, 0; 1/4 at 3.75 Å, 1/4 at 5.67 Å and half at 5.71 Å, +15.1; 1/4 at 3.75 Å, 3/4 at 5.67 Å and half at 5.71 Å, +19.3; half at 3.75 Å, half at 5.67 Å and all at 5.71 Å, +27; all at 3.75 Å, all at 5.67 Å and none at 5.71 Å, +61. An order that turns over less often, as with two layers up and two down, or unevenly, as with one spin in four, lies closer to parallel spins, at +15.1 meV per Yb in the rougher runs, but isn't counted as the best other state. The list leaves out further states, from +27 up.", "Band gap (optB86b-vdW): none, so it is a metal. The density of states at the Fermi level, averaged over about 0.1 eV, is 1.51 per eV per atom. Its spin polarisation is 100%, in favour of the minority spin. It is a half-metal: the majority spin has a gap of 6.03 eV, with the Fermi level 0.41 eV above the gap's lower edge."]}, "run_times": {"this_calculation": ["VASP, optB86b-vdW single point, 12 runs (12 atoms): from 70 s (5×5×5 k-mesh, light settings) to 22 min (4×4×4 k-mesh, spin-polarised, light settings) on 16 vCPUs, summing to 88 min.", "VASP, optB86b-vdW single point, 5 runs (spin-polarised, light settings): from 5.9 min (24 atoms, 48 k-points) to 40 min (24 atoms, 64 k-points) on 32 vCPUs (AMD EPYC), summing to 2.2 h.", "The learned potential PET-OMat, finite-difference Hessian to precondition DFT's relaxation, 3 runs (12 atoms): 6 to 12 s each on 4 vCPUs (AMD EPYC), summing to 25 s.", "VASP, optB86b-vdW relaxation, 3 runs (12 atoms, spin-polarised, 5 steps): from 21 min (144 k-points) to 31 min (7×7×7 k-mesh) on 16 vCPUs, summing to 79 min.", "VASP, optB86b-vdW single point with band energies (12 atoms, 7×7×7 k-mesh, bands at 103 k-points, spin-polarised): 13 min on 16 vCPUs (Intel Xeon).", "Together these used 118 vCPU-hours."]}}